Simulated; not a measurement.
{"formula": "RbBa2SbO5", "space_group": "Immm", "property": "refractive index and optical absorption", "method": {"name": "r²SCAN by independent particles, moved to HSE06's gap, without excitons, local fields, phonons or spin–orbit coupling", "program": "dft", "known_error": "In our tests on 54 crystals with direct gaps over 1.2 eV, it missed the refractive index measured below the gap by 3% on average, while Abbe numbers were about a quarter too high, and absorption near the edge was often only half the measured."}, "notes": ["If p, d or f levels of Sb form a band edge, spin–orbit coupling mixes them, which can brighten a weak or forbidden transition, though not one that parity forbids, and can shrink the spread between polarisations.", "The remaining notes are on the crystal's structure and ground state.", "The gap in r²SCAN is typically 20 to 30% too narrow, by our tests."], "values": {"refractive_index_at_long_wavelengths": 1.87, "electronic_permittivity": 3.48, "refractive_index_at_589_nm": 1.9, "refractive_index_at_589_nm_by_polarisation": {"along a": 1.9, "along b": 1.88, "along c": 1.92}, "birefringence_at_long_wavelengths": 0.044, "birefringence_at_589_nm": 0.047, "abbe_number": 37, "onset_of_direct_absorption_at_1_per_μm_eV": 4.96, "onset_above_band_gap_eV": 0.74, "onset_of_direct_absorption_at_10_per_μm_eV": 5.33, "direct_absorption_at_589_nm_per_μm": 0, "efficiency_of_an_ideal_solar_cell_0.5_μm_thick_by_direct_absorption_percent": 0.0}, "structure": {"cell": {"a": 4.12, "b": 6.511, "c": 11.958}, "sites": [["Rb", "2a", 0, 0, 0], ["Ba", "4j", 0.5, 0, 0.2733], ["Sb", "2c", 0.5, 0.5, 0], ["O", "2d", 0.5, 0, 0.5], ["O", "8l", 0, 0.2098, 0.3778]], "relaxed_in": "r²SCAN", "starting_structure": "a guess, made by putting other elements into another crystal's structure, and relaxing or resizing it with learned potentials"}, "ground_state": {"method": "r²SCAN", "program": "dft", "energy_above_hull_meV_per_atom": 0, "magnetic_order": "none"}, "notes_on_the_results": {"notes": ["Every transition is moved up by 0.96 eV, which makes the least direct gap 4.27 eV, as in HSE06. The band gap in HSE06 is 4.22 eV, and without phonons nothing is absorbed between the two.", "The transition across r²SCAN's least direct gap, at Γ, is forbidden or nearly so: its Kane energy 2|p|²/m is under 0.01 eV. The first transition at that point whose mean Kane energy is 1 eV or more lies 0.79 eV higher.", "Direct absorption that is under 1 per μm, but can still matter in a thick piece, begins at the least direct gap of 4.27 eV.", "Some polarisation reaches 1 per μm at 4.75 eV, and at 5.05 eV all of them do, a spread of 0.30 eV. By axis, it is first reached at 5.05 eV along a, 4.75 eV along b and 4.98 eV along c.", "Up to 11 eV, the mean ε₂, smoothed by 0.1 eV, has peaks of 2.1 at 5.8 eV, 4.7 at 8.8 eV and 4.2 at 9.8 eV.", "The onsets share the error of HSE06's gap. In our tests on crystals other than halides to which it gave 4 to 6 eV, HSE06 missed 14 measured band gaps by 0.4 eV on average, nearly always too narrow, and 28 edges of absorption by as much, either way."]}, "run_times": {"this_property": ["HSE06 single point with band energies (9 atoms, 45 k-points, bands at 6 k-points): 10 s on 16 vCPUs (AMD EPYC).", "r²SCAN single point with independent-particle optics (9 atoms, 120 k-points, 60-point k-mesh for the optics, 80 bands, k·p interpolation between the k-points): 28 s on 4 vCPUs (AMD EPYC).", "r²SCAN single point with independent-particle optics (9 atoms, 120 k-points, 1 k-point for the optics, 27 empty bands): 9 s on 4 vCPUs (AMD EPYC).", "Together these used 5.1 vCPU-minutes."]}}